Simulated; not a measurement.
{"formula": "NiFeO(PO4)", "space_group": "Pnma", "property": "dielectric response", "method": {"name": "r²SCAN+U (U = 2.4 eV on Ni and 2.5 eV on Fe) finite displacements for the vibrations and the Born charges, by forces and Berry phases, and HSE06 perturbation theory for the electronic permittivity, at 0 K, in its magnetic order", "program": "dft", "known_error": "In our tests of this method on magnetic insulators in which HSE06 gave a value, most of them with a U, the electronic permittivity was typically 5% from the measured one (12 crystals, whose mean errors reached 10%), and the static one typically 7% (15, many measured at room temperature, whose mean errors reached 21%)."}, "notes": ["Perturbation theory here doesn't take r²SCAN with spin, so the electronic permittivity is HSE06's, on the same structure.", "The indices and the reflectance, at normal incidence, hold well below the gap and above the vibrations, and the polarisability is by Clausius and Mossotti's relation. A single permittivity is a mean over directions, and the single index and the reflectance follow from the mean electronic permittivity. The principal indices are listed lowest first, and the birefringence is their spread.", "Tensors have x along a and y in the plane of a and b, and a Born tensor is that of the atom at its site's listed position, with a row for each direction of the field. An element's sites are numbered in the structure's order.", "The listed frequencies are harmonic, at Γ and transverse, with each degenerate set given once. Stability away from Γ wasn't calculated.", "The remaining notes are on the crystal's structure and ground state.", "In our tests on oxides, the gap in r²SCAN with a U missed measured ones by 0.5 eV on average, and was about as often too wide as too narrow.", "r²SCAN+U can choose the wrong magnetic order, or give one to a crystal that really has none."], "values": {"static_permittivity": 9.91, "electronic_permittivity": 3.84, "ionic_permittivity": 6.07, "refractive_index": 1.96, "principal_refractive_indices": [1.895, 1.906, 2.072], "birefringence": 0.178, "reflectance_below_the_gap": 0.105, "electronic_polarisability_Å3_per_formula_unit": 10.0, "static_permittivity_tensor": [[12.3, 0, 0], [0, 8.88, 0], [0, 0, 8.53]], "electronic_permittivity_tensor": [[4.29, 0, 0], [0, 3.59, 0], [0, 0, 3.63]], "born_charges_e": [{"site": "Ni", "mean": 2.13, "tensor": [[1.79, 0.07, -0.01], [0.09, 2.27, 0.16], [0.18, 0.2, 2.32]]}, {"site": "Fe", "mean": 3.8, "tensor": [[4.64, 0, 0.23], [0, 3.47, 0], [0.32, 0, 3.3]]}, {"site": "P", "mean": 4.2, "tensor": [[4.25, 0, -0.02], [0, 4.26, 0], [0.42, 0, 4.08]]}, {"site": "O1", "mean": -1.92, "tensor": [[-2.26, 0, 1.26], [0, -1.09, 0], [1.14, 0, -2.41]]}, {"site": "O2", "mean": -1.97, "tensor": [[-2.51, 0, 0.86], [0, -1.53, 0], [0.62, 0, -1.87]]}, {"site": "O3", "mean": -2.25, "tensor": [[-3.52, 0, -0.06], [0, -1.66, 0], [-0.1, 0, -1.56]]}, {"site": "O4", "mean": -2.0, "tensor": [[-1.2, 0.01, -0.27], [-0.01, -2.87, -0.61], [-0.19, -0.69, -1.93]]}], "infrared_active_frequencies_cm-1": [94, 134, 148, 160, 166, 194, 203, 207, 217, 218, 220, 241, 266, 293, 309, 320, 324, 333, 352, 354, 366, 388, 396, 426, 465, 480, 567, 586, 588, 589, 612, 618, 629, 981, 987, 1016, 1017, 1038, 1118, 1123], "permittivity_that_each_adds": [0.15, 0.01, 0.17, 0.08, 0.0, 0.14, 0.04, 0.82, 0.1, 0.27, 0.02, 0.0, 0.01, 0.33, 0.58, 0.02, 0.22, 0.05, 0.6, 0.01, 0.01, 0.44, 0.41, 0.0, 0.0, 0.25, 0.02, 0.44, 0.01, 0.05, 0.07, 0.05, 0.01, 0.08, 0.05, 0.07, 0.25, 0.08, 0.11, 0.05], "other_optical_frequencies_cm-1": [106, 112, 116, 124, 147, 152, 157, 160, 173, 176, 178, 199, 199, 216, 249, 256, 269, 290, 297, 301, 308, 313, 359, 360, 373, 387, 392, 396, 400, 409, 418, 438, 448, 457, 465, 542, 582, 585, 589, 591, 595, 608, 624, 643, 987, 988, 1015, 1015, 1024, 1033, 1075, 1082, 1089], "highest_polar_longitudinal_frequency_cm-1": 1191}, "structure": {"cell": {"a": 7.203, "b": 6.402, "c": 7.507}, "sites": [["Ni", "4a", 0, 0, 0], ["Fe", "4c", 0.1426, 0.25, 0.2924], ["P", "4c", 0.3699, 0.25, 0.8567], ["O", "4c", 0.0421, 0.25, 0.5268], ["O", "4c", 0.1923, 0.25, 0.9725], ["O", "4c", 0.3976, 0.25, 0.3535], ["O", "8d", 0.1327, 0.5568, 0.235]], "relaxed_in": "r²SCAN+U (U = 2.4 eV on Ni and 2.5 eV on Fe)", "starting_structure": "a measured one from the Crystallography Open Database"}, "ground_state": {"method": "r²SCAN+U", "program": "dft", "energy_above_hull_meV_per_atom": 0, "magnetic_order": "antiferromagnetic"}, "notes_on_the_results": {"notes": ["Of the 6.07 that the ions add to the mean permittivity, 0.82 comes from the vibration at 207 cm⁻¹ (kinetic energy 69% Fe and 16% O), 0.60 from that at 352 cm⁻¹ (85% O and 13% Fe) and 0.58 from that at 309 cm⁻¹ (42% Ni, 42% O and 14% P). The lowest vibration that adds 0.1 or more is at 94 cm⁻¹ (46% Fe, 26% O, 15% Ni and 12% P), and adds 0.15. The polar vibrations' mean frequency, weighted by what each adds and taken over inverse squares, is 262 cm⁻¹.", "The lowest optical vibration's kinetic energy is 46% Fe, 26% O, 15% Ni and 12% P, and the highest one's 66% O and 33% P.", "The structure's symmetry forbids piezoelectricity.", "For comparison, the crystal was relaxed again and calculated wholly in PBEsol, with a U of 3.5 eV on Fe and 6.2 eV on Ni. Its volume there is 0.1% larger. That gives a mean electronic permittivity of 4.65 and a static one of 11.2, with the lowest vibration at 90 cm⁻¹. That relaxation, and any run in PBEsol with phonons or Berry phases, count in this record's times, but not in its values."]}, "run_times": {"this_property": ["r²SCAN+U finite-difference Γ-point phonons with their ground state (32 atoms, 48 k-points, spin-polarised): 60 min on 16 vCPUs (AMD EPYC).", "r²SCAN+U single point with Berry-phase polarisation, 30 runs (32 atoms, 80 k-points, spin-polarised): 2.0 to 4.8 min each on 16 vCPUs (AMD EPYC), summing to 1.8 h.", "HSE06 single point (32 atoms, 3×3×3 k-mesh, spin-polarised): 97 s on 16 vCPUs (AMD EPYC).", "HSE06 DFPT permittivity and Born charges with their ground state (32 atoms, 3×3×3 k-mesh, spin-polarised): 29 min on 32 vCPUs (AMD EPYC).", "PBEsol+U single point (32 atoms, 36 k-points, spin-polarised): 28 s on 4 vCPUs (AMD EPYC).", "PBEsol+U single point (32 atoms, 120 k-points, spin-polarised): 27 s on 16 vCPUs (AMD EPYC).", "PBEsol+U relaxation (32 atoms, 36 k-points, spin-polarised, 6 steps): 21 s on 16 vCPUs (AMD EPYC).", "PBEsol+U single point with band energies, 5 runs (32 atoms, 120 k-points, spin-polarised): from 25 s (bands at 6 k-points) to 36 s (bands at 77 k-points) on 16 vCPUs (AMD EPYC), summing to 2.5 min.", "PBEsol+U DFPT Γ-point phonons, permittivity and Born charges with their ground state (32 atoms, 48 k-points, 192-point k-mesh for the field's response in a reduced basis, spin-polarised): 1.8 h on 16 vCPUs (AMD EPYC).", "Together these used 90 vCPU-hours."]}}